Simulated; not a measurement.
{"formula": "KSnMoF6", "space_group": "P3", "property": "Bader charges", "method": {"name": "r²SCAN+U (U = 2.7 eV on Mo), with Bader's analysis of the density", "program": "our DFT code", "known_error": "In our tests on over 100 crystals, our DFT code's and VASP's mean charges of an element differed by 0.01 e in the median, and by about 0.3 e at most, in perchlorates, where our DFT code's match a calculation with all the electrons."}, "notes": ["A Bader charge is not an oxidation state: in a salt it's usually smaller, and in an alloy it also counts how the atoms share the space.", "Our own script averages the atoms' charges, and gives any maximum of the density on a bond between two like atoms of a non-metal or metalloid to those atoms.", "The values leave out spin–orbit coupling.", "The remaining notes are on the crystal's structure and ground state.", "The gap in r²SCAN+U may be too narrow, but a U on Mo or W can also open a gap in a crystal that is really a metal.", "r²SCAN+U can choose the wrong magnetic order, or give one to a crystal that really has none."], "structure": {"cell": {"a": 6.018, "c": 4.458}, "sites": [["K", "1a", 0, 0, 0], ["Sn", "1b", "1/3", "2/3", 0.4632], ["Mo", "1c", "2/3", "1/3", 0.337], ["F", "3d", 0.0251, 0.5731, 0.1268], ["F", "3d", 0.3349, 0.0994, 0.5558]], "relaxed_in": "r²SCAN+U (U = 2.7 eV on Mo)", "starting_structure": "a calculated one from the Alexandria database"}, "values": {"mean_charges_e": {"K": 0.91, "Sn": 1.64, "Mo": 2.14, "F": -0.78}, "mean_basin_volumes_Å3": {"K": 18.4, "Sn": 20.8, "Mo": 13.8, "F": 14.5}}, "ground_state": {"method": "r²SCAN+U", "program": "our DFT code", "energy_above_hull_meV_per_atom": 30, "magnetic_order": "antiferromagnetic"}, "run_times": {"this_property": ["Our DFT code, r²SCAN+U single point with Bader charges (18 atoms, 144 k-points, spin-polarised): 19 s on 16 vCPUs (Intel Xeon)."]}}